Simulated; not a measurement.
{"formula": "CuAuGa2", "space_group": "Imm2", "property": "Mössbauer parameters", "of": {"nucleus": "197Au"}, "method": {"name": "r²SCAN", "program": "dft", "known_error": "Those of linear gold(I) were 11 to 38% too small, and those of square-planar gold(III) up to 1.9 mm/s off, most of all where the measured one is near zero."}, "notes": ["Spin–orbit coupling is left out, which can move the gradients at and beside Au. In our tests it moved some heavy elements' by next to nothing, and Bi's in Bi₂Se₃ by over half."], "structure": {"cell": {"a": 3.121, "b": 6.505, "c": 6.32}, "sites": [["Cu", "2a", 0, 0, 0], ["Au", "2b", 0, 0.5, 0.1358], ["Ga", "4d", 0, 0.3064, 0.756]], "relaxed_in": "r²SCAN", "starting_structure": "a calculated one from the Alexandria database"}, "values": {"sites": {"Au": {"isomer_shift_mm_per_s": null, "quadrupole_splitting_mm_per_s": -1.04, "Vzz_1e21_V_per_m2": -9.29, "asymmetry": 0.58, "Vzz_axis": "along c"}}}, "ground_state": {"method": "r²SCAN", "program": "dft", "energy_above_hull_meV_per_atom": 111, "magnetic_order": "none"}, "notes_on_the_results": {"notes": ["The parameters are for atoms at rest. Velocities are for the γ ray of 77.3 keV. The splitting has the sign of eQVzz, for the ground level's tabulated quadrupole moment Q of +547 mb (Stone, IAEA, INDC(NDS)-0833, 2021).", "At Au the isomer shift comes out as +2.11 mm/s.", "By Löwdin's projections in the DFT code, Au's d orbitals hold 9.58 electrons, and dxy + dx²−y² − (dxz + dyz)/2 − dz² is −0.03, with z along the axis of Vzz. These counts move charge from anions to cations, so they compare only between sites with like neighbours, and to about 0.03 electron. A positive imbalance makes Vzz more positive, but uneven p orbitals, which aren't counted, often outweigh it.", "The isomer shift is against a source in Pt, from the density at the nucleus by a straight line that is fitted to the measured shifts of 12 sites. It misses those by nearly a fifth of their range, so the shift isn't given as a value."]}, "run_times": {"this_property": ["r²SCAN single point with electric field gradients (4 atoms, 16,464 k-points): 1.9 min on 4 vCPUs (Intel Xeon).", "r²SCAN single point with electric field gradients on a coarser k-mesh as a check (4 atoms, 6,591 k-points): 1.8 min on 4 vCPUs (Intel Xeon).", "r²SCAN single point (4 atoms, 3,888 k-points): 2.0 min on 4 vCPUs (Intel Xeon).", "Together these used 23 vCPU-minutes."]}}